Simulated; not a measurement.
{"formula": "Mo(SO4)2", "space_group": "P-1", "property": "refractive index and optical absorption", "method": {"name": "r²SCAN+U+rVV10 by independent particles, moved to HSE06's gap, without excitons, local fields, phonons or spin–orbit coupling", "program": "dft", "known_error": "We have no test on magnets, and in our tests on 54 other crystals with direct gaps over 1.2 eV, it missed the refractive index measured below the gap by 3% on average."}, "notes": ["In a magnet one shift for all transitions is crude, and those within an ion's own shell, which colour many such crystals, are missing. Local fields would lower the index and the absorption most for light polarised perpendicular to its chains.", "The onsets share the error of HSE06's gap. In our one test on a magnet of a 4d or 5d metal HSE06's gap was about 2 eV wider than the measured one, and in 44 magnetic insulators of 3d metals it missed by 0.7 eV on average.", "Coordinates of k are in the reciprocal axes of the conventional cell.", "The remaining notes are on the crystal's structure and ground state.", "r²SCAN+U+rVV10 can choose the wrong magnetic order, or give one to a crystal that really has none.", "With a U, an order of the d orbitals can distort a crystal far more than it really does."], "caution": "Some of these results are doubtful; see the notes after them.", "structure": {"cell": {"a": 4.739, "b": 5.677, "c": 5.852, "alpha": 66.71, "beta": 80.95, "gamma": 81.1}, "sites": [["Mo", "1a", 0, 0, 0], ["S", "2i", 0.3355, 0.1943, 0.2029], ["O", "2i", 0.2197, 0.3006, 0.9454], ["O", "2i", 0.2211, 0.9353, 0.3111], ["O", "2i", 0.2527, 0.3565, 0.339], ["O", "2i", 0.3432, 0.8486, 0.8365]], "relaxed_in": "r²SCAN+U+rVV10 (U = 2.7 eV on Mo)", "starting_structure": "a calculated one from the Alexandria database"}, "values": {"refractive_index_at_long_wavelengths": 1.9, "electronic_permittivity": 3.64, "refractive_index_at_589_nm": 2.39, "refractive_index_at_589_nm_by_polarisation": {"at 51° from c": 1.7, "at 31° from b": 2.06, "at 7° from a": 3.41}, "birefringence_at_long_wavelengths": 0.426, "birefringence_at_589_nm": 1.71, "abbe_number": null, "onset_of_direct_absorption_at_1_per_μm_eV": 2.04, "onset_above_band_gap_eV": 0.11, "onset_of_direct_absorption_at_10_per_μm_eV": 2.14, "direct_absorption_at_589_nm_per_μm": 6.2, "efficiency_of_an_ideal_solar_cell_0.5_μm_thick_by_direct_absorption_percent": 15.0}, "ground_state": {"method": "r²SCAN+U+rVV10", "program": "dft", "energy_above_hull_meV_per_atom": 31, "magnetic_order": "ferromagnetic", "kind_of_order_is_decided_in_this_method": false}, "notes_on_the_results": {"notes": ["Every transition is moved up by 0.44 eV, which makes the least direct gap 2.04 eV, as in HSE06. The band gap in HSE06 is 1.93 eV, and without phonons nothing is absorbed between the two.", "The transition across r²SCAN+U+rVV10's least direct gap, at a point near k = (−0.2, 0.01, 0.46), is weak: its Kane energy 2|p|²/m is 0.25 eV, as a mean over polarisations. No transition at that point up to 3.0 eV higher has a mean Kane energy of 1 eV.", "Some polarisation reaches 1 per μm at 2.04 eV, but from 2.60 to 3.00 eV none does, and only at 3.21 eV do they all. The first polarisation lies at 7° from a and the last at 50° from c, 80° apart. In between, the strongest absorption falls back to 0.00 per μm, at 2.80 eV.", "Up to 9 eV, the mean ε₂, smoothed by 0.1 eV, has 5 peaks, of which the lowest in energy and the most prominent are 2.3 at 2.2 eV, 1.7 at 3.3 eV, 1.5 at 4.7 eV and 3.5 at 6.7 eV.", "Light of 589 nm lies above the direct gap, so the index there is the real part of a complex one, which we haven't tested and which can change fast with the wavelength. The mean index doesn't rise from 656 nm to 486, where it is 2.09 and 1.70, so it has no Abbe number.", "The mean indices, the absorption, its onsets and the efficiency are from n and k averaged over the three principal polarisations, whose permittivities are the eigenvalues of the complex tensor. The electronic permittivity is the mean of those eigenvalues in the static limit, and so needn't be the mean index squared. At 589 nm the three polarisations have indices of 1.70, 2.06 and 3.40, and coefficients 4πk/λ of 0.04, 0.08 and 18 per μm. The onsets that are given for single polarisations are for linear ones, which needn't be these. Where the polarisations differ much, a real film or powder can be far from their mean, depending on its grains' size and orientation.", "Sunlight (AM1.5G) offers 16.2 mA/cm² above the band gap of 1.93 eV, of which a film 500 nm thick on a mirror, with no reflection at its front, absorbs 10.1 by direct transitions. With only the radiative loss of a perfect absorber with that gap, a film's efficiency would be 15.0%.", "HSE06 can hold up moments and open a false gap in a compound of a 4d or 5d metal that is really a metal, as many ruthenates and molybdates are.", "The remaining notes are on the crystal's structure and ground state.", "The crystal's relaxation began in space group C2/m with 11 atoms in the primitive cell, and didn't keep that symmetry.", "The magnetic order is undecided, since the lowest states are too close to rank with confidence.", "The gap depends on the order: in r²SCAN+U+rVV10 and on the same k-points, another state, with opposed spins and no net moment, has a gap that is 0.06 eV wider.", "The gap in r²SCAN+U+rVV10 may be too narrow, but a U on Mo or W can also open a gap in a crystal that is really a metal."]}, "run_times": {"this_property": ["HSE06 single point with band energies, 2 runs (11 atoms, 60 k-points, bands at 9 k-points, spin-polarised): 40 to 47 s each on 16 vCPUs (AMD EPYC).", "PBEsol+U single point, 2 runs (11 atoms, 3×3×3 k-mesh, spin-polarised): 7 s each on 4 vCPUs (AMD EPYC).", "PBEsol+U search for the lowest filling of the orbitals (11 atoms, 3×3×3 k-mesh, spin-polarised, light settings): 22 s on 4 vCPUs (AMD EPYC).", "r²SCAN+U+rVV10 single point with independent-particle optics (11 atoms, 288 k-points, 75 bands, k·p interpolation between the k-points, spin-polarised): 46 s on 16 vCPUs (AMD EPYC).", "r²SCAN+U+rVV10 single point with independent-particle optics (11 atoms, 288 k-points, 1 k-point for the optics, 21 empty bands, spin-polarised): 36 s on 16 vCPUs (AMD EPYC).", "Together these used 47 vCPU-minutes."]}}